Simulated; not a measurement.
{"formula": "Mg3AgAu", "space_group": "C2/m", "property": "optical response and colour of a metal", "method": {"name": "r²SCAN", "program": "dft", "known_error": "In our tests on 21 metals, its reflectance near 633 nm missed the measured one by 4 percentage points in the median, but by 19 to 28 in copper, TiN and AuAl₂, and in an earlier test by 38 in VN."}, "notes": ["The spectrum is that of independent particles, without local fields or spin–orbit coupling. The free electrons' damping isn't calculated, but taken as 0.1 eV. The transitions between bands are smeared by 0.1 eV, and their lifetimes, which would smooth peaks and dips, are left out.", "A reflectance is a flat surface's at normal incidence, and the colour is that of its mirror reflection in daylight. They and ε are means over polarisations. The film is free-standing and has that mean ε, and the sunlight is AM1.5G. The sphere is far smaller than the wavelength, and a value for a range is a mean over photon energy.", "r²SCAN puts the filled d bands of Ag and Au too high, so any transitions from them begin too low, in a true metal by some tenths of an eV.", "The lowest plasmon is taken as the first energy at which ε₁ rises through zero with an ε₂ under 2, or under 5 if that zero is sharp. The strongest peak of energy loss can lie far higher. Over 8 eV ε₁ often grazes zero, so the plasmon can be many eV wide, and another zero could have counted. Its energy hasn't been tested against measurement."], "values": {"unscreened_plasma_energy_of_free_electrons_eV": 7.18, "least_unscreened_plasma_energy_over_polarisations_eV": 6.98, "polarisation_of_plasmon_and_onset": "none, as they are those of the mean ε", "lowest_plasmon_eV": 8.99, "interband_onset_eV": null, "reflectance_percent": {"450 nm": 78, "550 nm": 83, "633 nm": 81, "650 nm": 81}, "permittivity_at_633_nm": {"ε1": -25, "ε2": 17}, "interband_ε2": {"0.5 eV": 102, "0.75 eV": 41, "1 eV": 28, "1.25 eV": 24, "1.5 eV": 26, "2 eV": 15, "3 eV": 5.2, "5 eV": 2.1}, "plasmonic_quality_−ε1/ε2_at_633_nm": 1.5, "colour_CIELAB": {"L*": 93, "a*": -2, "b*": 3, "C*": 3}, "sunlight_absorbed_by_an_opaque_piece_percent": 18, "daylight_through_a_10_nm_film_percent": 24, "width_of_hyperbolic_range_eV": 0.0, "absorption_of_a_small_sphere_in_water_um2_per_um3": {"400 to 700 nm": 11, "700 to 1350 nm": 2.6}, "mean_interband_ε2_from_800_to_2500_nm": 37}, "structure": {"cell": {"a": 16.733, "b": 3.369, "c": 6.729, "beta": 101.7}, "sites": [["Mg", "4i", 0.0001, 0, 0.2692], ["Mg", "4i", 0.1882, 0, 0.8476], ["Mg", "4i", 0.1908, 0, 0.342], ["Ag", "4i", 0.4068, 0, 0.9516], ["Au", "4i", 0.3935, 0, 0.4489]], "relaxed_in": "r²SCAN", "starting_structure": "a calculated one from the Alexandria database"}, "ground_state": {"method": "r²SCAN", "program": "dft", "energy_above_hull_meV_per_atom": 45, "magnetic_order": "none"}, "notes_on_the_results": {"notes": ["The free electrons' plasma energy is 7.18 eV (7.4 along c, 7.2 along b and 7.0 perpendicular to the bc plane). With the transitions between bands, the lowest plasmon lies at 8.99 eV, where the mean ε₁ rises through zero and ε₂, with the free electrons' part, is 1.3.", "The mean ε₂ of the transitions between bands is already over 1 at 0.3 eV, the lowest energy that is looked at, so no onset is given. A clear window, in which it stays under 1 just above the plasmon, is looked for only where the plasmon lies under 5 eV.", "At 633 nm, depending on the polarisation, the reflectance runs from 79 to 83%, a contrast of 4 points.", "Between 0.5 and 5 eV, a small sphere of it in water absorbs with its most prominent peak at 4.49 eV, where its cross-section for each volume is 223 μm² per μm³ and ε is −3.7 + 1.9i for the polarisation that absorbs most. The sphere's plasmon needs ε₁ near −3.5 and a small ε₂."]}, "run_times": {"this_property": ["r²SCAN single point with independent-particle optics (10 atoms, 405 k-points, 125 bands, k·p interpolation between the k-points): 60 s on 16 vCPUs (AMD EPYC)."]}}